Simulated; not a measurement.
{"material": "amorphous C₅₂H₃₇Si₁₁ at 1.723 g/cm³", "nominal_atomic_percent": {"C": 52.0, "H": 37.0, "Si": 11.0}, "how_its_cells_were_made": "Learned potentials (NEPs) cooled 6 melts of about 135 atoms (starting temperature 3600 to 3900 K) at 7.8 to 34 K/ps, at the stated density. Of several coolings of each, the amorphous one of lowest energy was annealed by the learned potential PET-MAD. The amorphous ones were 5 from NEP89. VASP, in r²SCAN+rVV10 without spin, then relaxed each glass's atoms at 0 K. Springs hindered gas molecules from forming while it was hot. The density is an input. So fast a quench leaves far more dangling bonds than a real film has, and the composition may really crystallise or unmix.", "remarks": ["Some of these results are doubtful; see the notes after them."], "cell": "Number 2 of 5. One cell's values scatter about the glass's.", "atoms_in_the_cell": {"C": 71, "H": 50, "Si": 15}, "structure": {"method": "A learned potential's quench, last relaxed in r²SCAN+rVV10 by our DFT code.", "cubic_cell_side_angstrom": 10.848, "positions_angstrom": {"C": [[5.76, 8.45, 3.81], [8.67, 5.98, 1.2], [10.31, 0.04, 6.88], [0.88, 1.58, 1.21], [4.28, 0.84, 4.99], [10.66, 3.76, 1.97], [7.55, 6.47, 1.62], [6.97, 7.82, 3.62], [1.69, 3.37, 5.78], [8.67, 7.26, 5.21], [8.05, 9.74, 0.87], [5.64, 9.76, 4.35], [10.56, 4.19, 4.42], [7.97, 5.75, 6.96], [6.94, 4.29, 8.67], [8.74, 10.7, 9.56], [2.5, 2.21, 5.94], [3.52, 6.13, 2.58], [6.05, 2.66, 5.02], [4.62, 4.78, 9.92], [8.2, 1.27, 3.52], [8.86, 4.71, 6.49], [7.89, 3.28, 8.33], [8.77, 0.99, 8.72], [9.82, 5.66, 0.64], [5.89, 4.01, 9.65], [9.74, 5.04, 5.38], [3.06, 1.39, 8.44], [9.82, 9.68, 9.52], [5.89, 2.79, 10.23], [0.56, 4.62, 9.22], [1.39, 3.88, 8.23], [1.35, 9.89, 4.97], [6.23, 6.59, 8.58], [10.52, 4.41, 0.7], [6.86, 1.68, 2.88], [9.65, 6.33, 4.86], [6.79, 7.98, 6.64], [1.43, 9.17, 1.16], [6.82, 1.79, 9.95], [6.33, 2.89, 3.6], [7.87, 7.0, 6.29], [2.46, 1.77, 3.55], [9.41, 8.39, 10.27], [7.75, 10.56, 10.56], [5.92, 1.09, 6.89], [0.7, 2.7, 2.19], [6.49, 5.39, 3.58], [9.59, 1.15, 7.55], [6.57, 4.09, 3.01], [8.8, 3.47, 7.23], [0.95, 3.45, 4.57], [0.54, 4.07, 10.47], [6.62, 0.55, 10.57], [10.59, 5.8, 8.85], [10.07, 4.31, 3.14], [1.33, 2.62, 3.44], [7.88, 2.05, 9.03], [9.58, 2.36, 6.88], [6.43, 8.01, 8.1], [4.41, 10.34, 4.62], [1.55, 4.44, 6.82], [7.0, 6.5, 2.99], [8.29, 8.32, 4.21], [4.54, 5.74, 0.29], [3.67, 5.4, 1.45], [8.99, 8.79, 0.8], [2.57, 1.26, 7.06], [5.42, 1.59, 5.57], [7.08, 5.52, 8.04], [3.05, 1.6, 4.76]], "H": [[2.35, 3.66, 8.68], [1.41, 8.54, 2.06], [5.9, 7.7, 6.06], [6.54, 10.35, 4.48], [10.7, 10.13, 9.98], [0.7, 5.06, 6.56], [5.11, 2.56, 0.1], [8.67, 0.44, 2.99], [6.96, 4.05, 1.99], [0.45, 9.66, 1.1], [7.06, 8.98, 6.3], [10.18, 2.42, 5.98], [8.52, 8.0, 9.76], [9.16, 4.88, 3.02], [2.22, 9.92, 1.29], [9.95, 10.82, 5.85], [6.06, 5.5, 4.57], [5.54, 5.95, 0.67], [0.13, 1.62, 0.42], [5.45, 0.14, 7.14], [2.9, 1.31, 2.67], [7.18, 8.55, 8.68], [8.07, 0.98, 4.57], [1.23, 3.25, 10.62], [8.89, 2.11, 3.5], [6.15, 0.85, 2.91], [1.88, 1.52, 0.75], [3.96, 5.13, 5.5], [8.18, 9.31, 4.65], [7.61, 10.04, 1.81], [2.83, 5.71, 3.31], [7.0, 0.94, 6.87], [6.7, 3.21, 5.7], [10.3, 6.57, 4.03], [3.81, 4.06, 10.02], [3.08, 4.49, 1.35], [9.06, 8.38, 3.44], [5.7, 1.78, 7.7], [0.99, 10.59, 4.22], [0.06, 6.28, 7.92], [6.34, 6.6, 9.67], [2.29, 1.6, 9.2], [9.42, 8.32, 1.67], [3.82, 2.18, 8.54], [6.9, 7.06, 0.91], [9.54, 5.52, 8.73], [0.74, 0.65, 1.75], [0.89, 2.91, 8.11], [0.6, 9.09, 5.08], [7.03, 1.92, 1.83]], "Si": [[3.02, 9.1, 4.64], [10.33, 9.16, 7.73], [3.15, 7.94, 6.72], [3.11, 5.6, 6.64], [5.1, 8.82, 1.01], [4.4, 5.97, 8.51], [1.71, 8.03, 10.56], [3.7, 10.59, 9.27], [4.88, 0.2, 0.47], [4.13, 7.87, 2.94], [1.34, 10.74, 6.68], [10.58, 6.94, 10.31], [4.69, 8.67, 8.36], [3.91, 7.44, 10.4], [1.87, 9.05, 8.38]]}}, "density": {"method": "It's an input.", "g_per_cm3": 1.72}, "pressure": {"method": "The static pressure at that density, in r²SCAN+rVV10 by our DFT code.", "known_error": "It was within 1.5 GPa of VASP's in 19 films. It depends on the quench, and isn't a prediction of a deposited film's stress.", "gpa": 2.0}, "thermal_conductivity": {"method": "Calculated by the harmonic theory of Allen and Feldman, in r²SCAN+rVV10 without spin, by our plane-wave PAW DFT code. That relaxed the cell's atoms again at its volume, to 0.003 eV/Å, and found its force constants by perturbation theory, at 500 eV and the k-point (¼, ¼, ¼). They were interpolated to 4×4×4 wavevectors. The long-ranged forces of the Born charges are left out in this cell, where the filled and empty levels at that k-point, which may be a defect's, lie within 0.5 eV, and the levels there are smeared by 0.05 eV. A mode's diffusivity sums its couplings to the others by the heat flux, and we gave that sum's delta function a Gaussian's standard deviation of 2.2 meV, which is four spacings of the lower half of the modes. The modes have Bose–Einstein statistics, and the structure is frozen at every temperature. Anharmonicity, the long free paths of sound waves, any electrons' heat and a film's interfaces are left out.", "known_error": "It failed its check, and can read far too low. For 17 films of silicon nitride, silicon and carbon at room temperature, it gave a median 0.7 of the measured value, and 0.4 to 1.0 for eight in ten. It told them apart no better than one constant does. Hydrogenated silicon came out at a third of the measured value, and a bulk diamond-like carbon at under a tenth. Three carbon films read 0.8 to 1.5 at room temperature, and 0.4 to 0.9 at 100 K.", "at_300_k_w_per_m_k": 0.736, "along_x_y_and_z_at_300_k_w_per_m_k": [0.646, 0.919, 0.645], "by_temperature_w_per_m_k": {"100 K": 0.341, "150 K": 0.488, "200 K": 0.596, "250 K": 0.676, "300 K": 0.736, "400 K": 0.821, "500 K": 0.875, "600 K": 0.911}}, "notes_on_the_results": {"remarks": ["1 of the 6 melts ended with crystallites or stacked layers, and is left out.", "The cells together hold free molecules, which a real film might lose: 2 CH4."]}, "run_times": ["r²SCAN+rVV10 relaxation, perturbation theory and Allen–Feldman sums in our DFT code (136 atoms): 699 s on 16 vCPUs (AMD EPYC)."]}